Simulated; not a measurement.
{"formula": "BiMg2VO6", "space_group": "Pnma", "property": "surface energy and band edges", "of": {"face": "(3 0 1)", "termination": "half a plane of O, with half a plane of O at 0.10 Å and Mg at 0.25 Å beneath it as cut"}, "method": {"name": "r²SCAN on a slab, with HSE06 for the band edges that are marked so", "program": "dft", "known_error": "In our tests on ten faces, ionisation energies were on average 0.4 eV off in HSE06 and 0.8 in r²SCAN, and up to 1.1 and 1.7 too low (MgO), and seven faces' affinities 0.3 and 0.4 eV off on average, and up to 0.9 and 1.2; the surface energy is untested."}, "notes": ["The band edges are the crystal's own, and leave out the face's states in the gap.", "The cut isn't flat, but goes round some atoms.", "The slab is bare and stoichiometric. A learned potential (PET-OMat) chose its cut and starting positions, from which r²SCAN relaxed it, with its middle held. A reconstruction may have been missed.", "The remaining notes are on the crystal's structure and ground state.", "With spin–orbit coupling a gap in r²SCAN is usually too narrow, so it needn't be nearer the real one than the gap without."], "caution": "Some of these results are doubtful; see the notes after them.", "values": {"surface_energy_J_per_m2": 0.77, "ionisation_energy_eV": 6.74, "electron_affinity_eV": 3.01, "ionisation_energy_hse06_eV": 7.25, "electron_affinity_hse06_eV": 2.64, "gap_at_face_eV": 2.72, "filled_surface_states_above_valence_top_eV": 1.02, "tensile_surface_stress_averaged_over_directions_N_per_m": -0.5, "outer_atoms_move_out_from_slab_middle_A": {"O": -0.34}}, "structure": {"cell": {"a": 12.247, "b": 5.451, "c": 7.909}, "sites": [["Bi", "4c", 0.0924, 0.25, 0.0121], ["Mg", "4c", 0.4062, 0.25, 0.1871], ["Mg", "4c", 0.4157, 0.25, 0.8014], ["V", "4c", 0.1985, 0.25, 0.4802], ["O", "4c", 0.2587, 0.25, 0.2888], ["O", "4c", 0.2938, 0.25, 0.6341], ["O", "8d", 0.0069, 0.5028, 0.8298], ["O", "8d", 0.1173, 0.5087, 0.4932]], "relaxed_in": "r²SCAN", "starting_structure": "a calculated one from the Materials Project", "slab": {"atoms": 200, "thickness_A": 18.1, "surface_cell": {"a": 5.45, "b": 26.7, "gamma": 90.0}}}, "ground_state": {"method": "r²SCAN", "program": "dft", "energy_above_hull_meV_per_atom": 4, "magnetic_order": "none"}, "notes_on_the_results": {"notes": ["Relaxing moves O atoms by up to 1.0 Å, so the values are of a face that has rearranged, and may no longer end as it was cut.", "The gap at the face isn't converged with thickness: a thinner slab's is at most 2.24 eV.", "The cut breaks 8.2 Mg–O (1.98 to 2.05 Å) bonds per nm², besides 1.4 Bi–O (2.99 Å) contacts, for the two new faces together.", "The values leave out spin–orbit coupling, which takes the crystal's gap from 3.73 to 3.54 eV, and can move both band edges.", "The remaining notes are on the crystal's structure and ground state.", "The ground state's band edges weren't searched for again with spin–orbit coupling, so its gap with that may be too wide.", "Without spin–orbit coupling, a wide gap in r²SCAN of an oxide of Bi is typically within about 10% of the measured edge of absorption."]}, "run_times": {"this_property": ["The learned potential PET-OMat, first guess at the structure, which DFT may not use (40 atoms): 17 s on 4 vCPUs (AMD EPYC).", "The learned potential PET-OMat, screening and relaxations of candidate slabs, 4 runs: from 4.5 min (at most 128 atoms, 1 face) to 19 min (at most 128 atoms, 12 faces) on 16 vCPUs, summing to 39 min.", "r²SCAN relaxation in a fixed cell, 5 runs (cell with vacuum): from 19 s (40 atoms, 9 k-points, 8 steps) to 98 s (200 atoms, 3 k-points, 8 steps) on 16 vCPUs, summing to 4.5 min.", "r²SCAN single point, 5 runs (cell with vacuum): from 25 s (80 atoms, 8 k-points) to 3.1 min (200 atoms, 4 k-points) on 16 vCPUs, summing to 5.2 min.", "r²SCAN single point, 5 runs (40 atoms): from 18 s (28 k-points) to 84 s (12 k-points, cell with vacuum) on 4 vCPUs, summing to 4.3 min.", "r²SCAN single point with band energies, 2 runs (cell with vacuum): 48 s (80 atoms, 12 k-points, bands at 22 k-points) and 2.7 min (200 atoms, 4 k-points, bands at 13 k-points) on 16 vCPUs (AMD EPYC).", "r²SCAN single point with band energies (40 atoms, 18 k-points, bands at 1 k-point): 13 s on 4 vCPUs (AMD EPYC).", "HSE06 single point with band energies (40 atoms, 18 k-points, bands at 2 k-points): 61 s on 16 vCPUs (Intel Xeon).", "HSE06 single point, 2 runs (cell with vacuum): 40 s (40 atoms, 6 k-points) and 4.1 min (120 atoms, 3 k-points) on 16 vCPUs (AMD EPYC).", "Together these used 16 vCPU-hours.", "These runs were for 3 cuts of its faces together."]}}